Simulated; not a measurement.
{"formula": "Ni2TeSe", "space_group": "Amm2", "property": "electric field gradients and quadrupole couplings", "method": {"name": "r²SCAN", "program": "our DFT code", "known_error": "In our tests on 74 crystals, 83 quadrupole couplings of various elements lay typically 10% from the measured ones, and within 25% four times in five, though small ones can be far off."}, "notes": ["The gradients are for atoms at rest. Vzz is the tensor's principal value of largest size. A coupling is the size of eQVzz/h, for the isotope's tabulated quadrupole moment Q (Stone, IAEA, INDC(NDS)-0833, 2021). A site's number counts its element's sites in the structure's order.", "Spin–orbit coupling is left out, which can move the gradients at and beside Te. In our tests it moved some heavy elements' by next to nothing, and Bi's in Bi₂Se₃ by over half."], "caution": "Some of these results are doubtful; see the notes after them.", "values": {"sites": {"Ni1": {"Vzz_1e21_V_per_m2": -3.3, "asymmetry": 0.6, "Vzz_axis": "along c (towards a neighbouring Te)", "isotope": "61Ni", "quadrupole_coupling_size_MHz": 12.9, "highest_NQR_line_MHz": 6.84}, "Ni2": {"Vzz_1e21_V_per_m2": 2.84, "asymmetry": 0.86, "Vzz_axis": "along a", "isotope": "61Ni", "quadrupole_coupling_size_MHz": 11.1, "highest_NQR_line_MHz": 6.22}, "Te": {"Vzz_1e21_V_per_m2": -10.1, "asymmetry": 0.64}, "Se": {"Vzz_1e21_V_per_m2": -8.16, "asymmetry": 0.3}}}, "structure": {"cell": {"a": 4.45, "b": 4.819, "c": 6.698}, "sites": [["Ni", "2a", 0, 0, 0], ["Ni", "2b", 0.5, 0, 0.2053], ["Te", "2a", 0, 0, 0.3773], ["Se", "2b", 0.5, 0, 0.8497]], "relaxed_in": "r²SCAN", "starting_structure": "a calculated one from the Alexandria database"}, "ground_state": {"method": "r²SCAN", "program": "our DFT code", "energy_above_hull_meV_per_atom": 118, "magnetic_order": "none"}, "notes_on_the_results": {"notes": ["By Löwdin's projections, Ni1's d orbitals hold 8.90 electrons, and dxy + dx²−y² − (dxz + dyz)/2 − dz² is −0.13, with z along the axis of Vzz; Ni2's d orbitals hold 8.89 electrons, and dxy + dx²−y² − (dxz + dyz)/2 − dz² is +0.15, with z along the axis of Vzz. These counts move charge from anions to cations, so they compare only between sites with like neighbours, and to about 0.03 electron. A positive imbalance makes Vzz more positive, but uneven p orbitals, which aren't counted, often outweigh it.", "The gradient at Ni1 and Ni2 is less sure than the known error says. In our repeats of gradients over 0.3 × 10²¹ V/m² that passed our other checks, our DFT code's and VASP's sizes differed by over a quarter at 17 of 48 sites of Ni and 12 of 44 of Ir, against 4% of all others.", "At Te and Se, a coarser mesh of k-points may change the gradient by up to a quarter, or by 0.04 × 10²¹ V/m² where it is small.", "Where the asymmetry is near 1, Vzz's sign and axis say little."]}, "run_times": {"this_property": ["Our DFT code, r²SCAN single point with electric field gradients, 2 runs (4 atoms): 22 s (5,202 k-points) and 60 s (13,754 k-points) on 16 vCPUs (Intel Xeon).", "Our DFT code, r²SCAN single point (4 atoms, 3,072 k-points): 56 s on 4 vCPUs (Intel Xeon).", "Together these used 26 vCPU-minutes."]}}